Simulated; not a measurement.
{"formula": "MnFeAlSi", "space_group": "Pmmm", "property": "relaxed structure and formation energy", "method": {"name": "r²SCAN", "program": "dft", "known_error": "On magnetic metals in our tests, it missed measured formation enthalpies by 0.08 eV per atom and volumes by 2% on average. Its competing phases and elements may have used any of our builds. Put on one zero, their energies agreed within 0.13 meV per atom in nine of ten, but about one magnetic run in fifty ended in another state."}, "notes": ["A learned potential took the relaxation's first steps, and DFT finished it. No distortion of lower symmetry was looked for, except any that an order of spins or orbitals brings, so the crystal may be unstable against one.", "The hull is built from a list of measured and predicted phases of these elements, in the same method. Most of those were relaxed by a learned potential and then loosely by DFT, which in a few left the potential's cell as it was.", "In our tests the cohesive energies of 22 transition metals missed by 0.4 eV per atom on average, and a compound carries its elements' errors in proportion.", "The states at the Fermi level are averaged over about 0.1 eV.", "Our list of phases has no other structure of this formula, so none was compared.", "r²SCAN puts the magnetic metals Cr, Fe and Co too low in energy beside many of their compounds, so one that has been made can seem unstable, most of all where that element is among its competing phases. In our tests, the formation energies of CoSb, Co₂P, Zr₂Co, HfCo₂, FeGe, FeSi and Cr₃Si lay about 0.1 to 0.2 eV per atom above measured ones, but those of Pt's alloys with Cr or Fe (CrPt₃, FePt, FePt₃ and Fe₃Pt) lay about as far below.", "r²SCAN can give a metal moments that are too large, or that the real one lacks, and can choose the wrong order."], "caution": "Some of these results are doubtful; see the notes after them.", "values": {"formation_energy_eV_per_atom": -0.278, "energy_above_hull_meV_per_atom": 46, "cohesive_energy_eV_per_atom": 4.32, "band_gap_eV": 0.0, "states_at_fermi_level_per_eV_per_atom": 0.32, "unenhanced_sommerfeld_coefficient_mJ_per_K2_per_mol_of_atoms": 0.74, "density_g_per_cm3": 5.58, "volume_Å3_per_atom": 12.33, "magnetic_order": "antiferromagnetic", "kind_of_order_is_decided_in_this_method": true, "net_moment_μB_per_formula_unit": 0.0, "dimensions_of_bonding": 3, "is_polar": false, "nearest_neighbours_Å": {"Fe–Al": 2.57, "Mn–Si": 2.57}, "neighbours": {"Mn": "4 Si at 2.57 Å, 4 Al at 2.61 Å and 4 Fe at 2.61 Å [cuboctahedron]", "Fe": "4 Al at 2.57 Å, 4 Si at 2.61 Å and 4 Mn at 2.61 Å [cuboctahedron]", "Al": "4 Fe at 2.57 Å, 4 Mn at 2.61 Å and 4 Si at 2.61 Å [cuboctahedron]", "Si": "4 Mn at 2.57 Å, 4 Fe at 2.61 Å and 4 Al at 2.61 Å [cuboctahedron]"}, "shortest_distances_of_other_pairs_Å": {"Mn–Mn": 3.63, "Fe–Fe": 3.63, "Al–Al": 3.63, "Si–Si": 3.63}, "lowest_mixture_of_other_formulas": [{"formula": "Mn3Fe2Si3", "space_group": "P6_3/mcm", "share_of_atoms": 0.571, "formation_energy_eV_per_atom": -0.366, "structure_is_from": "OQMD"}, {"formula": "FeAl2", "space_group": "I4/mmm", "share_of_atoms": 0.321, "formation_energy_eV_per_atom": -0.251, "structure_is_by_analogy": true}, {"formula": "MnAlSi", "space_group": "P4/nmm", "share_of_atoms": 0.107, "formation_energy_eV_per_atom": -0.319, "structure_is_from": "our own calculations"}], "energy_above_that_mixture_meV_per_atom": 46}, "structure": {"cell": {"a": 3.629, "b": 3.634, "c": 3.74}, "sites": [["Mn", "1a", 0, 0, 0], ["Fe", "1g", 0, 0.5, 0.5], ["Al", "1d", 0.5, 0, 0.5], ["Si", "1f", 0.5, 0.5, 0]], "relaxed_in": "r²SCAN", "before_relaxation": {"source": "a calculated one from the Alexandria database", "space_group": "Pmmm", "cell": {"a": 2.837, "b": 3.998, "c": 4.015}, "sites": [["Mn", "1a", 0, 0, 0], ["Fe", "1g", 0, 0.5, 0.5], ["Al", "1d", 0.5, 0, 0.5], ["Si", "1f", 0.5, 0.5, 0]]}}, "notes_on_the_results": {"notes": ["The crystal's relaxation moved far from the starting structure.", "The formation energy is relative to antiferromagnetic δ-Mn (lower in r²SCAN than its usual form), ferromagnetic bcc Fe, fcc Al and diamond Si."]}, "run_times": {"relaxation_and_ground_state": ["The learned potential PET-OMat, first guess at the structure, which DFT may not use (4 atoms): 8 s on 4 vCPUs (Intel Xeon).", "r²SCAN single point, 4 runs (4 atoms, spin-polarised): from 43 s (200 k-points) to 1.7 min (700 k-points, light settings) on 4 vCPUs (Intel Xeon), summing to 5.6 min.", "r²SCAN relaxation, 13 runs (spin-polarised): from 9 s (4 atoms, 784 k-points, 4 steps) to 36 s (4 atoms, 4,320 k-points, 5 steps) on 16 vCPUs (Intel Xeon), summing to 4.2 min.", "r²SCAN relaxation, 2 runs (4 atoms, 700 k-points, spin-polarised): 21 s (5 steps) and 43 s (8 steps) on 4 vCPUs (Intel Xeon).", "r²SCAN single point, 33 runs: from 5 s (4 atoms, 672 k-points, light settings) to 26 s (8 atoms, 336 k-points, spin-polarised, light settings) on 4 vCPUs (Intel Xeon), summing to 7.9 min.", "r²SCAN single point (8 atoms, 2,288 k-points, spin-polarised): 18 s on 16 vCPUs (Intel Xeon).", "r²SCAN single point with band energies (8 atoms, 2,288 k-points, bands at 373 k-points, spin-polarised): 20 s on 16 vCPUs (Intel Xeon).", "Together these used 2.3 vCPU-hours."]}}